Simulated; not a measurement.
{"formula": "Y4Ni3C5", "space_group": "C2/m", "property": "orbital make-up of the electronic states", "method": {"name": "r²SCAN, with Löwdin's projections of the states", "program": "our DFT code", "known_error": "In our tests on 61 crystals, our DFT code and VASP agreed within 0.05 eV on a centre and 1 point on a share nine times in ten, but another choice of orbitals often changes a share by 10 to 60% of itself, and typically moves a centre by 0.1 eV, or by 0.3 for an early metal's d and 0.7 for a metal's p."}, "notes": ["Our DFT code projects the states on free atoms' orbitals, made orthogonal by Löwdin's method, and our own script averages over energy, so counts and shares are approximate.", "A shell's centre is the mean energy of the middle 80% of its filled states, over all its element's atoms, and its marks are the means around their 10% and 90% points. Its count includes its share of the bonds, so a formally empty shell has one too.", "Energies are from the Fermi level, and states are counted down to −12 eV, or −17 for Y 4d and C 2p. A shell may have gaps between its marks, so its centre is a mean and needn't be a level. Weight in a distant band can pull a mark far out, and the centre too.", "Densities of states are of both spins, and are converged to about 5%, except beside narrow peaks and in dips. Those at the Fermi level are averaged over about 0.1 eV, so beside a steep edge they take in its tail.", "The rest of the states lies in shells that aren't named, such as most elements' outer s, or in no orbital, as between the atoms. Most metals' empty p shells aren't projected on, so their neighbours' counts and shares take in part of that weight.", "The d shell of Y is wide enough to take in part of the neighbours' states, so its weight in the filled states and at the Fermi level can be too high."], "structure": {"cell": {"a": 11.337, "b": 3.668, "c": 9.235, "beta": 114.14}, "sites": [["Y", "4i", 0.1053, 0, 0.4086], ["Y", "4i", 0.2588, 0, 0.8305], ["Ni", "2a", 0, 0, 0], ["Ni", "4i", 0.4499, 0, 0.1646], ["C", "2b", 0, 0.5, 0], ["C", "4i", 0.3014, 0, 0.3805], ["C", "4i", 0.3961, 0, 0.3269]], "relaxed_in": "r²SCAN", "starting_structure": "a calculated one from the Alexandria database"}, "values": {"filled_shells": {"Y 4d": {"electrons_per_atom": 2.0, "centre_eV": -2.8, "lower_mark_eV": -8.4, "upper_mark_eV": -0.2}, "Ni 3d": {"electrons_per_atom": 8.7, "centre_eV": -2.29, "lower_mark_eV": -4.3, "upper_mark_eV": -1.1}, "C 2p": {"electrons_per_atom": 3.3, "centre_eV": -4.8, "lower_mark_eV": -8.8, "upper_mark_eV": -1.5}}, "states_at_the_fermi_level_per_eV_per_atom": 0.44, "mean_states_per_eV_per_atom_in_ranges_from_the_fermi_level": {"−1.5 to 0 eV": 0.59, "−0.3 to 0 eV": 0.64, "0 to 0.3 eV": 0.28, "0 to 1.5 eV": 0.42}, "shares_at_the_fermi_level_percent": {"Y 4d": 45, "Ni 3d": 26, "C 2p": 20, "the rest": 9}, "states_at_the_fermi_level_per_eV_per_atom_of_its_element": {"Y 4d": 0.6, "Ni 3d": 0.46, "C 2p": 0.21}}, "ground_state": {"method": "r²SCAN", "program": "our DFT code", "energy_above_hull_meV_per_atom": 48, "magnetic_order": "none"}, "notes_on_the_results": {"notes": ["Within 1.5 eV of the Fermi level the density of states, per eV and atom and averaged over about 0.1 eV, is highest (1.17) at −1.40 eV. Within 1.5 eV of the Fermi level it is lowest (0.25) at +0.25 eV."]}, "run_times": {"this_property": ["Our DFT code, r²SCAN single point with density of states (12 atoms, 11×11×11 k-mesh, 20×20×20 k-mesh for the density of states): 2.4 min on 16 vCPUs (AMD EPYC)."]}}